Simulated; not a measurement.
{"step": "Mo(NH2)Br* → Mo(NH)Br* + H*", "face": "β-Mo₂N(001)", "about": "Part of a network of reactions for the thermal atomic layer deposition of Mo2N on itself. The slab was cut from the crystal at rev-vdW-DF2's lattice (a = 4.244, c = 7.987 Å), and is 10.3 Å thick, with its lowest 67% of atoms held and Mo and N outermost. In rev-vdW-DF2 it had the lowest surface energy of 12 endings with the film's own formula, of 8 low-index faces that aren't polar, each in its smallest cell. In rev-vdW-DF2's tests of this slab with Cl, CO and an adatom, a finer k-mesh than the energies' moved an energy of adsorption by up to 0.03 eV (1.3%), a wider cell (where the site was the same) by 0.01 eV (0.4%), and more held layers by 0.01 eV (0.6%), where the percentages are of those energies' mean size. In rev-vdW-DF2 3.5% of the bulk crystal's phonon modes are imaginary, down to 125i cm⁻¹, so it may distort, though this slab didn't. By that functional's static energies this ending would take up more N wherever the film is stable, so a lone fragment here binds to a face that would probably be partly covered. Vibrations are taken on a rigid slab, so by the reduced mass the stretch of a bond to one of its N, other than H's, can be a quarter or more too low. The film is taken to be this form of the crystal, though it may grow in another, or be amorphous.", "method": "Plane-wave PAW DFT in our DFT code. rev-vdW-DF2 made the structures and vibrations, from starts that learned potentials proposed, and r²SCAN+rVV10, optB88-vdW and RPBE are single points on those structures. optB88-vdW is close kin to rev-vdW-DF2, so their agreement shows little, and RPBE has no dispersion, so it binds large fragments too weakly. A star marks what is adsorbed. Each fragment is alone in its cell on a clean face, where a film that grows is crowded and rough. Energies are electronic, with no zero-point energy unless they say so. The slab is Mo72N36, with its lowest 72 atoms held, in a cell of 1.08 nm² by 25 Å, with a dipole correction. Its k-mesh is 2×2 shifted for structures and 3×3 shifted for energies, which are extrapolated from a Gaussian smearing of 0.2 eV. Each energy had a search for lower electronic states. rev-vdW-DF2's also tested for a magnet, and the other methods have spin only where it found one. Wavenumbers are with the slab held still, so by the reduced mass the stretch of a bond to one of its atoms is too low, by up to about half where that atom is much the lighter. Reactants and products are each at their lowest found, and apart, from runs that aren't among those timed here. Atoms count as bonded within 1.22 times the sum of their covalent radii plus 0.1 Å, and hollows of different stacking aren't told apart.", "search": "The learned potential PET-MAD began 18 scans and 40 guesses with the bonds half made, and refined the lowest, which it also tried at 24 other places. Another learned potential climbed from 32 copies of the lowest tops. DFT tried 2 of the lowest paths, and a lower one may exist. Moves between sites and conformers are taken to be faster than the step. One calculator jumped between all these structures, which is the likely cause of any warning on its trajectory's energy.", "known_errors": ["Against 15 barriers of small molecules on Ru, Rh, Ir and NiAl, derived from measurements (three are those of functionals that match molecular beams, one of them RPBE), the mean absolute error was 0.41 eV (46% of the mean size) in rev-vdW-DF2, 0.50 (55%) in r²SCAN+rVV10, 0.35 (39%) in optB88-vdW and 0.16 (18%) in RPBE. On average rev-vdW-DF2 put the 7 from the gas 0.56 eV (77%) too low, the 5 splittings on the surface 0.29 eV (31%) too low and the 3 recombinations 0.28 eV (22%) too high. In rev-vdW-DF2, 29 differences between them of over 0.2 eV (0.87 on average) were 58% off, and 86% had the right sign. So rev-vdW-DF2 missed our pass mark (0.2 eV and 25%, with differences under 50% off and 85% right in sign). RPBE met it. Trends between faces are barely tested. No measured case had a halogen, a precursor or a large ligand, or was on Mo or a silicide.", "In all 26 whole reactions that were checked against tabulated enthalpies (of metal halides, carbonyls and RuO₄), all four methods put the way from the gaseous precursor to the film too far uphill, by a mean 1.6 to 1.9 eV a molecule (47% to 57% of the mean size). Their spread doesn't show this error, and how it's shared among the steps is unknown.", "A random 162 steps were searched again on PET-MAD alone, about three times as hard and from another seed. In rev-vdW-DF2 its top was over 0.1 eV lower (about 14% of a typical barrier) in 24, and that much higher in 11. Only 10 of the lower ones were converged saddles that lead to the products, and those were at most 0.5 eV lower.", "As a test of the program alone, VASP made r²SCAN+rVV10 single points on the same structures for 1099 steps of smaller fragments without spin. Its barriers differed from our DFT code's by a mean 0.004 eV (0.6% of their mean size), and by at most 0.03."], "outcome": "The top is a saddle that was converged on DFT's forces, with a negative curvature along its mode. DFT relaxations from its two sides gave the structures before and after it. Those could stop at 0.05 eV/Å, so either may be a shelf and no true minimum.", "top_above_the_reactants_eV": {"rev-vdW-DF2": 1.14, "r²SCAN+rVV10": 1.23, "optB88-vdW": 1.26, "RPBE": 1.27, "range": "0.13 eV, 11% of their mean size (0.12 eV without RPBE)"}, "reaction_energy_eV": {"rev-vdW-DF2": -0.1, "r²SCAN+rVV10": -0.04, "optB88-vdW": 0.01, "RPBE": 0.02, "range": "0.12 eV, of values near zero (0.11 eV without RPBE)", "signs": "too near zero to tell"}, "rates": {"about": "By transition-state theory, at kT/h over the highest in free energy of the top and the two sides, with no tunnelling, diffusion or count of equivalent paths. Where two fragments meet, a constant is per site, and is to be multiplied by both coverages. The adsorbate's atoms vibrate harmonically on a rigid slab, with imaginary modes and those under 50 cm⁻¹ raised to that, which understates the entropy of what is loosely bound.", "°C": [200, 300, 400], "forward": {"rev-vdW-DF2_zero_point_change_to_the_top_eV": -0.21, "rev-vdW-DF2_prefactor_over_the_top_at_300_°C_per_s": "1.1e+13", "log10_rate_constant_per_s": {"rev-vdW-DF2": [2.9, 4.8, 6.1], "r²SCAN+rVV10": [2.0, 4.0, 5.4], "optB88-vdW": [1.8, 3.8, 5.2], "RPBE": [1.6, 3.7, 5.1], "range": [1.3, 1.1, 1.0], "range_without_RPBE": [1.1, 1.0, 0.9]}}, "backward": {"rev-vdW-DF2_zero_point_change_to_the_top_eV": 0.01, "rev-vdW-DF2_prefactor_over_the_top_at_300_°C_per_s": "6.4e+12", "log10_rate_constant_per_s": {"rev-vdW-DF2": [-0.6, 1.8, 3.4], "r²SCAN+rVV10": [-1.0, 1.4, 3.1], "optB88-vdW": [-0.6, 1.8, 3.4], "RPBE": [-0.7, 1.7, 3.3], "range": [0.4, 0.4, 0.3], "range_without_RPBE": [0.4, 0.4, 0.3]}}}, "in_rev-vdW-DF2": {"apart": {"Mo(NH2)Br*": "Mo to 4 Mo; Br to 1 Mo; N to 1 Mo", "Mo(NH)Br*": "Mo to 4 Mo; Br to 1 Mo; N to 1 Mo", "H*": "H to 4 Mo"}, "along_the_path": {"before": {"eV_against_the_top_on_the_structures_mesh": -1.04, "parting_N3–H5_Å": 1.03, "bonded": "Mo to 4 Mo; Br to 1 Mo; N to 1 Mo"}, "top": {"eV_against_the_top_on_the_structures_mesh": 0.0, "parting_N3–H5_Å": 1.43, "bonded": "Mo to 4 Mo; Br to 1 Mo; N to 1 Mo; H to 1 Mo"}, "after": {"eV_against_the_top_on_the_structures_mesh": -1.2, "parting_N3–H5_Å": 2.92, "bonded": "Mo to 4 Mo; Br to 1 Mo; N to 1 Mo; H to 4 Mo"}}, "at_the_top": {"bonds_to_the_slab_Å": {"Mo1–Mo(s)": [2.54, 2.73, 2.77, 2.93], "Br2–Mo(s)": [2.69], "N3–Mo(s)": [2.12], "H5–Mo(s)": [1.93]}, "own_bonds_Å": {"Mo1–Br2": 2.51, "Mo1–N3": 1.93, "N3–H4": 1.03}, "bader_charge_e": -0.65, "bader_charges_e": {"Mo1": 0.63, "Br2": -0.51, "N3": -1.12, "H4": 0.37, "H5": -0.01}, "work_function_eV": {"clean": 4.15, "with_it": 4.03}, "d_band_centre_of_the_bonded_atoms_when_clean_eV": -0.3, "largest_move_of_a_slab_atom_Å": 0.19, "wavenumbers_cm-1": "1336i 64 82 103 119 169 236 240 397 497 629 643 968 1273 3363", "structure_Å": "Mo1 0.00 0.00 1.56; Br2 1.76 1.58 2.40; N3 -1.31 -1.39 1.81; H4 -1.24 -2.22 2.42; H5 -2.55 -1.75 1.18; Mo(s) 1.70 1.51 -0.29; Mo(s) -1.36 -1.53 -0.31; Mo(s) 1.54 -1.40 -0.20; Mo(s) -1.19 1.42 -0.18"}}, "doubts": ["Some of these results are doubtful; see the notes after them."], "notes_on_the_results": {"doubts": ["Mo(NH2)Br* had the program's warning on its electronic state: density in vacuum."]}, "run_times": ["a search for a fragment's poses with the learned potential PET-MAD (113 atoms): 658 s on 16 vCPUs (AMD EPYC).", "a search for a step's saddles with the learned potential PET-MAD (113 atoms): 530 s on 16 vCPUs (Intel Xeon).", "rev-vdW-DF2 search for a saddle and its ends in our DFT code, with the learned potential PET-MAD choosing the steps (113 atoms): 1,059 s on 16 vCPUs (Intel Xeon).", "rev-vdW-DF2 relaxation of a slab in our DFT code (108 atoms): 56 s on 16 vCPUs (AMD EPYC).", "rev-vdW-DF2 single point on a slab in our DFT code, with a search for lower electronic states, 3 runs (108 to 113 atoms): 35 to 473 s each on 16 vCPUs (AMD EPYC, Intel Xeon).", "r²SCAN+rVV10 single point on a slab in our DFT code, with a search for lower electronic states, 2 runs (108 to 113 atoms): 223 to 332 s each on 16 vCPUs (AMD EPYC, Intel Xeon).", "optB88-vdW single point on a slab in our DFT code, with a search for lower electronic states, 2 runs (108 to 113 atoms): 140 to 247 s each on 16 vCPUs (Intel Xeon).", "RPBE single point on a slab in our DFT code, with a search for lower electronic states, 2 runs (108 to 113 atoms): 60 to 180 s each on 16 vCPUs (AMD EPYC, Intel Xeon).", "searches for saddles and their ends with a learned potential, and not DFT (113 atoms): 15 s on one shared H100.", "rev-vdW-DF2 force constants of an adsorbate by finite differences in our DFT code (113 atoms): 1,193 s on 16 vCPUs (Intel Xeon)."]}